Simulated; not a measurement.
{"title": "A matched pair for the selective deposition of Mo: MoF₆, with SiMe₂(NMe₂)₂ as the inhibitor, on W(110) and on Si₃N₄", "precursor": "MoF₆ [molybdenum hexafluoride]", "inhibitor": "SiMe₂(NMe₂)₂ [bis(dimethylamino)dimethylsilane]", "co-reactant": "H₂ [hydrogen]", "series": ["Selective deposition: each precursor, after SiMe₂(NMe₂)₂ [bis(dimethylamino)dimethylsilane], on two surfaces. The first is bare W(110), and the second is amorphous Si₃N₄ with 4.3 NH₂ and 4.3 NH per nm²", "Selective deposition: MoF₆ [molybdenum hexafluoride], after each inhibitor, on two surfaces. The first is bare W(110), and the second is amorphous Si₃N₄ with 4.3 NH₂ and 4.3 NH per nm²"], "method": "Plane-wave PAW DFT, on periodic slabs. Learned potentials quenched any glass and proposed the poses and paths, and r²SCAN+rVV10 refined the lowest, so it gives the structures, bond lengths and charges. The other functionals' energies are single points on those structures, with hybrids only where the slab has a gap. A lower pose or path may exist, and only a few sorts of first reaction were searched. On a layer those were up to three sorts at what is left of the surface, and one attack on the inhibitor.", "known_errors": "Such calculations failed our test of whether they predict a measured selectivity. A kinetic rule, which we fixed beforehand, turned their energies into a call of growth on one surface, on the other, or with no selectivity. It was right for 22 of 50 published cases (44%), where always saying “no selectivity” is right for 25. Of the 25 selective cases it got 6 and had 3 backwards, and it called 9 of the other 25 selective. Where all the functionals agreed it was right for 19 of 38. On 24 further cases it got 11, as does that same guess. This tests the slabs, the energies and that rule together, and says nothing of any one energy's accuracy. The simpler comparisons of rates that are given here weren't tested themselves, and neither they nor the methods' agreement should be read as a forecast of whether or where a film grows. Each surface is one small, ideal patch, which is taken to stay as it is. A rate is that of the most reactive site that was found, however scarce, so a face with few such sites can seem as reactive as one with many. Steps, grain boundaries, dirt, later reactions, the precursor's decomposition in the gas and the growth of nuclei are left out, so a ratio of first steps' rates isn't a film's selectivity. This method's transition states missed our check against measurements: r²SCAN+rVV10 put 18 of 19, mostly of small molecules on silicon and metals, lower against the gas than experiments do, and was off by 0.38 eV on average (76% of their mean size, or 3.7 decades in a rate at 250 °C), and rev-vdW-DF2 by 0.30 eV (59%). A second check judged r²SCAN+rVV10's mean errors by pass marks that we fixed beforehand. Its measurements are mostly of small molecules, and its desorptions mostly of weakly bound ones, near 200 K. The 55 free-energy barriers to desorption from metals were 22% off, mostly too high, which passes, but is no better than guessing one value for all (rev-vdW-DF2 was 30% off, mostly too low, and misses). Without Au and Ag r²SCAN+rVV10's error is 32%, which would miss. The 31 on bare oxides and graphite were 18% off, which passes (rev-vdW-DF2 was 29% off, and misses). The 20 prefactors of desorption were 1.5 decades off, mostly too high, which only just passes, but is no better than guessing one value for all. The 16 free-energy barriers to a first reaction on metals were 26% off, mostly too low, which misses (rev-vdW-DF2 was 26% off, mostly too low, and misses). The 14 free-energy barriers to a layer's decomposition on metals were 51% off, mostly too high, which misses, and is no better than guessing one value for all (rev-vdW-DF2 was 50% off, and misses). The worst was four times too high, in a perfect layer that left its fragments no free site, and 3 more layers gave no value. The 10 chances that a precursor reacts at a collision were 4.2 decades off, too high in 8, which misses, and is no better than guessing one value for all (rev-vdW-DF2 was 4.0 decades off, too high in 8, and misses). About half of those references are our estimates from the dose that saturates a face, whereas the calculation is for its best site. The 12 chances that H₂ or CH₄ reacts at a collision with a metal were 1.6 decades off, too high in 12, which passes (rev-vdW-DF2 was 1.0 decades off, too high in 10, and passes). The 43 full layers' densities were 27% off, which misses. On metals the outcome was right for 42 of 43 molecules that react on heating, and 18 of 27 that leave whole, which misses. Another 5 of its slowest cases hadn't ended. No rate was checked for a precursor of Mo, Ru or Hf, on a native oxide, or for any precursor on a layer. The Si₃N₄ slab isn't in its lowest form. The values here count from the slab as it was prepared, unless they say otherwise.", "definitions": "Energies are electronic ones, in eV, with no zero-point term. A binding energy, a top and a reaction energy count from the surface and the molecule apart, and are negative where they lie lower. A reaction's top is its highest saddle, or what stands in for one, and its products may lie higher still. Its barrier is that top above the whole molecule's bound state, as it's given. No barrier was searched between that state and the gas or a path's start, so the desorption barrier is taken as the binding's size. A reaction's values are those of the site where its path was followed, and its product may lie lower at another. A table of the fastest reaction's rates takes each method's own fastest at each temperature. But on a layer each reaction's way in from the gas was followed too, and gives the top where it's the harder step. A layer's loss counts from the intact layer, with any co-reactant apart. It's that of one of the better-held molecules, so a weaker one may go sooner, and the last ones later. A method that has no value for it is given r²SCAN+rVV10's in the fates. Those and the uptakes are a freshly dosed layer's, before any co-reactant. A star marks what is bound to the surface, and ·H a molecule or ligand that has taken up a hydrogen.", "rates": {"about": "Rates are by transition-state theory, from each named method's energies on r²SCAN+rVV10's structures, with a value for each temperature. The spread is the range of the methods' logarithms. rev-vdW-DF2 and optB88-vdW are close kin, so their agreement shows little. Gases are ideal, with their translation, rigid rotation, symmetry number and spin. Calculated vibrations are r²SCAN+rVV10's harmonic ones, of the whole molecule and of the surface's light atoms that it engages. A small imaginary one counts as real, and any under 50 cm⁻¹ is raised to that. Estimated vibrations come from a rule of ours, which turns a gas's rigid motions into soft vibrations and is fitted to calculated ones, so their prefactors are only typical ones. On 919 calculated states, most of them outside that fit, it misses the free energy's thermal part by 12% on average (about 13-fold in a rate at 280 °C), and by far more with bulky ligands, so it's shifted to match a like calculated state where there is one. Every site is taken to cover 0.2 nm², to match the calculated one, to ignore its neighbours and to trap each molecule that strikes it while it's empty. Desorption follows from that by detailed balance. “At once” marks a constant over kT/h, about 10¹³ s⁻¹, where this theory fails and no spread is given. A reaction's rate is how fast an unreacted site is converted for good, if that were its only reaction. A product can fall back until its by-product leaves, or until a further step uses it up, which is assumed to take a second. Only the time that a site spends unreacted is counted, so a rate can exceed that step's. A reaction with no barrier, whose product lies below the bound molecule, is taken straight from the gas, with no wait as that molecule, so its rate is an upper limit. A layer's group that leaves as a molecule counts as lost only once it's in the gas. An H atom that splits off an arriving molecule on a metal is assumed not to return. The rate includes the wait for a molecule, so it can't exceed the collisions, and methods that all reach that limit may still differ on the barrier. Tunnelling, other conformers and a weakly bound molecule's free gliding are left out, so the spread isn't the whole error. These are single steps on an ideal face, and not rates of growth.", "celsius": [250, 400, 550], "pressures_Pa": {"precursor": 10, "inhibitor": 100, "co-reactant": 100}}, "surfaces": {"W(110)": {"is": "bare W(110)", "work_function_eV": {"r²SCAN+rVV10": 4.99}}, "Si₃N₄": {"is": "amorphous Si₃N₄ with 4.3 NH₂ and 4.3 NH per nm²", "note": "This is one patch of 1.2 nm² of one glass, whose sites differ from each other and from other patches'. Its top has tetrahedra that share an edge, which may be unusually reactive.", "slab's_band_edges_from_the_vacuum_eV": {"r²SCAN+rVV10": {"highest_filled": -4.53, "lowest_empty": -0.76}, "HSE06-D3(BJ)": {"highest_filled": -5.15, "lowest_empty": -0.75}}}}, "precursor_on_the_clean_surfaces": {"W(110)": {"cell": "1.13 nm², 64 atoms before the gas, 3×3 k-points and 570 eV", "whole_molecule": {"held_by": "4 bonds between its F and the face's W and 2 bonds between its Mo and the face's W", "shortest_distances_Å": {"its F to the face's W": 2.05, "its Mo to the face's W": 3.19}, "its_most_stretched_bond": "Mo–F, by 15%", "bader_charge_of_the_bound_molecule_e": -1.7, "binding_energy_eV": {"r²SCAN+rVV10": -3.48, "rev-vdW-DF2": -2.59, "optB88-vdW": -2.76, "spread": "0.89 eV (26%)"}, "vibrations": "calculated", "desorption": {"log10_prefactor_per_second_at_400_C": 16.0, "log10_rate_constant_per_second": {"r²SCAN+rVV10": [-16.4, -9.1, -4.5], "rev-vdW-DF2": [-7.8, -2.4, 0.9], "optB88-vdW": [-9.4, -3.7, -0.1], "spread": [8.6, 6.7, 5.4]}}}, "fastest_reaction_by_r²SCAN+rVV10_at_400_C": {"equation": "MoF₆ → MoF₄* + F* + F*, in which further bonds part too", "doubts": ["Some of these results are doubtful; see the notes after them."], "sort": "scission of its Mo–F bond", "lengths_at_its_top_Å": {"Mo–F, parting": 2.26}, "bader_charge_of_the_gas's_atoms_at_its_end_e": -3.01, "barrier_eV": {"r²SCAN+rVV10": 0.24, "rev-vdW-DF2": -0.02, "optB88-vdW": 0.05, "spread": "0.26 eV (108%)"}, "reaction_energy_eV": {"r²SCAN+rVV10": -5.88, "rev-vdW-DF2": -4.99, "optB88-vdW": -5.07, "spread": "0.89 eV (15%)"}, "vibrations": "calculated and estimated", "log10_prefactor_per_second_at_400_C": 12.7, "notes_on_the_results": {"doubts": ["One of its bonds parts where no saddle was located, so its saddle is that of another stage.", "Its saddle is very loose, or another motion's.", "Bonds other than its own changed too, and the energies include that.", "Its reaction energy is that of a lower form of the product, to which no way was calculated."]}}, "other_reactions": [{"equation": "MoF₆ → MoF₄* + F* + F*", "doubts": ["Some of these results are doubtful; see the notes after them."], "r²SCAN+rVV10": {"reaction_energy_eV": -5.97}, "notes_on_the_results": {"doubts": ["No path was found.", "Its reaction energy is that of a lower form of the product, to which no way was calculated."]}}]}, "Si₃N₄": {"cell": "1.16 nm², 105 atoms before the gas, 1×1 k-points and 570 eV", "whole_molecule": {"held_by": "1 bond between its Mo and the face's N and 4 hydrogen bonds between its F and the face's H", "shortest_distances_Å": {"its Mo to the face's N": 2.32, "its F to the face's H": 2.12}, "bader_charge_of_the_bound_molecule_e": -0.38, "binding_energy_eV": {"r²SCAN+rVV10": -1.23, "rev-vdW-DF2": -0.95, "optB88-vdW": -1.14, "HSE06-D3(BJ)": -1.15, "spread": "0.28 eV (23%)"}, "vibrations": "calculated", "desorption": {"log10_prefactor_per_second_at_400_C": 17.3, "log10_rate_constant_per_second": {"r²SCAN+rVV10": [7.0, 9.3, 10.8], "rev-vdW-DF2": [9.7, 11.4, 12.5], "optB88-vdW": [7.9, 10.0, 11.3], "HSE06-D3(BJ)": [7.8, 9.9, 11.3], "spread": [2.7, 2.1, 1.7]}}}, "fastest_reaction_by_r²SCAN+rVV10_at_400_C": {"equation": "N–H* + MoF₆ → N–MoF₅* + HF", "doubts": ["Some of these results are doubtful; see the notes after them."], "sort": "exchange of its F with the face's N–H", "lengths_at_its_top_Å": {"N–H, parting": 1.43, "Mo–F, parting": 1.9, "Mo–N, forming": 2.2}, "barrier_eV": {"r²SCAN+rVV10": 0.59, "rev-vdW-DF2": 0.58, "optB88-vdW": 0.62, "HSE06-D3(BJ)": 0.6, "spread": "0.04 eV (7%)"}, "reaction_energy_with_the_by_product_in_the_gas_eV": {"r²SCAN+rVV10": -0.37, "rev-vdW-DF2": -0.33, "optB88-vdW": -0.47, "HSE06-D3(BJ)": -0.64, "spread": "0.31 eV (84%)"}, "desorption_barrier_of_the_by_product_eV": {"r²SCAN+rVV10": 0.44, "rev-vdW-DF2": 0.39, "optB88-vdW": 0.44, "HSE06-D3(BJ)": 0.35, "spread": "0.09 eV (20%)"}, "vibrations": "calculated", "log10_prefactor_per_second_at_400_C": 12.1, "notes_on_the_results": {"doubts": ["Another proposed path, which might be lower, came to nothing in DFT."]}}, "other_reactions": [{"equation": "MoF₆ → MoF₅* + F*, opening one of the face's Si–N bonds", "r²SCAN+rVV10": {"reaction_energy_eV": -1.85}, "notes_on_the_results": {"doubts": ["At 400 °C its product mostly falls back."]}}]}}, "inhibitor_on_the_clean_surfaces": {"W(110)": {"cell": "1.13 nm², 64 atoms before the gas, 3×3 k-points and 510 eV", "whole_molecule": {"held_by": "2 bonds between its N and the face's W", "shortest_distances_Å": {"its N to the face's W": 2.38}, "its_most_stretched_bond": "Si–N, by 5%", "bader_charge_of_the_bound_molecule_e": -0.11, "binding_energy_eV": {"r²SCAN+rVV10": -1.95, "rev-vdW-DF2": -1.6, "optB88-vdW": -1.61, "spread": "0.35 eV (18%)"}, "vibrations": "calculated", "desorption": {"log10_prefactor_per_second_at_400_C": 20.6, "log10_rate_constant_per_second": {"r²SCAN+rVV10": [2.9, 6.9, 9.3], "rev-vdW-DF2": [6.2, 9.4, 11.4], "optB88-vdW": [6.1, 9.4, 11.4], "spread": [3.3, 2.5, 2.1]}}}, "fastest_reaction_by_r²SCAN+rVV10_at_400_C": {"equation": "SiMe₂(NMe₂)₂ → C₆H₁₇N₂Si* + H*, by C–H scission", "doubts": ["Some of these results are doubtful; see the notes after them."], "sort": "scission of one of its C–H bonds", "lengths_at_its_top_Å": {"C–H, parting": 1.41}, "bader_charge_of_the_gas's_atoms_at_its_end_e": -0.96, "barrier_eV": {"r²SCAN+rVV10": 0.21, "rev-vdW-DF2": 0.23, "optB88-vdW": 0.34, "spread": "0.13 eV (62%)"}, "top_eV": {"r²SCAN+rVV10": -1.74, "rev-vdW-DF2": -1.37, "optB88-vdW": -1.27, "spread": "0.47 eV (27%)"}, "vibrations": "calculated and estimated", "log10_prefactor_per_second_at_400_C": 12.5, "notes_on_the_results": {"doubts": ["By r²SCAN+rVV10 at 400 °C its H could return within a second, so its rate holds only if that H is carried off."]}}, "log10_rate_of_the_fastest_reaction_per_site_per_second": {"r²SCAN+rVV10": [5.3, 5.2, 5.2], "rev-vdW-DF2": [5.3, 5.2, 5.0], "optB88-vdW": [5.3, 5.2, 4.7], "spread": [0.0, 0.0, 0.5]}, "other_reactions": [{"equation": "SiMe₂(NMe₂)₂ → SiMe₂(NMe₂)* + NMe₂*", "doubts": ["Some of these results are doubtful; see the notes after them."], "notes_on_the_results": {"doubts": ["On its path the molecule comes near its periodic image, so the values include that contact.", "Its reaction energy is that of a lower form of the product, to which no way was calculated."]}}]}, "Si₃N₄": {"cell": "1.16 nm², 105 atoms before the gas, 1×1 k-points and 510 eV", "whole_molecule": {"held_by": "1 hydrogen bond between its N and the face's H", "shortest_distances_Å": {"its N to the face's H": 2.31}, "bader_charge_of_the_bound_molecule_e": 0.0, "binding_energy_eV": {"r²SCAN+rVV10": -0.75, "rev-vdW-DF2": -0.66, "optB88-vdW": -0.92, "HSE06-D3(BJ)": -0.81, "ωB97M-V": -0.87, "spread": "0.26 eV (35%)"}, "vibrations": "calculated", "desorption": {"log10_rate_constant_per_second": {"r²SCAN+rVV10": [12.0, "at once", "at once"], "rev-vdW-DF2": [12.9, "at once", "at once"], "optB88-vdW": [10.4, 12.1, 13.2], "HSE06-D3(BJ)": [11.5, 12.9, "at once"], "ωB97M-V": [11.0, 12.5, "at once"], "spread": [2.5, null, null]}}}, "fastest_reaction_by_r²SCAN+rVV10_at_400_C": {"equation": "N–H* + SiMe₂(NMe₂)₂ → N–SiMe₂(NMe₂)* + HNMe₂", "sort": "exchange of its NMe₂ with the face's N–H", "lengths_at_its_top_Å": {"N–H, parting": 1.69, "H–N, forming": 1.07, "Si–N, forming": 2.45}, "barrier_eV": {"r²SCAN+rVV10": 1.43, "rev-vdW-DF2": 1.38, "optB88-vdW": 1.43, "HSE06-D3(BJ)": 1.43, "ωB97M-V": 1.49, "spread": "0.11 eV (8%)"}, "top_eV": {"r²SCAN+rVV10": 0.68, "rev-vdW-DF2": 0.72, "optB88-vdW": 0.5, "HSE06-D3(BJ)": 0.61, "ωB97M-V": 0.62, "spread": "0.22 eV (32%)"}, "reaction_energy_with_the_by_product_in_the_gas_eV": {"r²SCAN+rVV10": -0.47, "rev-vdW-DF2": -0.41, "optB88-vdW": -0.56, "HSE06-D3(BJ)": -0.62, "ωB97M-V": -0.55, "spread": "0.21 eV (45%)"}, "desorption_barrier_of_the_by_product_eV": {"r²SCAN+rVV10": 0.43, "rev-vdW-DF2": 0.41, "optB88-vdW": 0.52, "HSE06-D3(BJ)": 0.48, "ωB97M-V": 0.45, "spread": "0.11 eV (26%)"}, "vibrations": "calculated", "log10_prefactor_per_second_at_400_C": 11.3}, "log10_rate_of_the_fastest_reaction_per_site_per_second": {"r²SCAN+rVV10": [-9.2, -7.5, -6.4], "rev-vdW-DF2": [-9.6, -7.8, -6.7], "optB88-vdW": [-7.5, -6.2, -5.4], "HSE06-D3(BJ)": [-8.6, -7.0, -6.0], "ωB97M-V": [-8.7, -7.1, -6.1], "spread": [2.1, 1.6, 1.3]}}}, "inhibitor_layers": {"W(110)": {"form": "a layer of SiC₄H₁₂N and C₂H₆N from SiMe₂(NMe₂)₂, held by Si–W and N–W bonds (SiMe₂(NMe₂)₂ → SiC₄H₁₂N* + C₂H₆N*)", "molecules_in_the_cell": 2, "molecules_per_nm2": 1.3, "height_Å": 4.6, "bonds_to_the_face_of_its_largest_fragment": {"Si–W": {"for_each_molecule": 2.0, "mean_Å": 2.73}, "N–W": {"for_each_molecule": 1.0, "mean_Å": 2.28}}, "share_of_the_face_hidden_from_above": 0.83, "widest_opening_from_above_Å": 2.0, "widest_opening_with_one_missing_Å": 6.2, "energy_of_adding_the_first_eV": {"r²SCAN+rVV10": -3.34, "rev-vdW-DF2": -3.0, "optB88-vdW": -2.93, "spread": "0.41 eV (12%)"}, "loss_by_heat": {"equation": "C₄H₁₂NSi* → CH₃* + C₃H₉NSi*", "doubts": ["Only the scission of one of each molecule's Si–C bonds was searched. Its other bonds may part far sooner.", "Some of these results are doubtful; see the notes after them."], "top_eV": {"r²SCAN+rVV10": 0.74, "rev-vdW-DF2": 0.73, "optB88-vdW": 0.76, "spread": "0.03 eV (4%)"}, "reaction_energy_eV": {"r²SCAN+rVV10": 0.48, "rev-vdW-DF2": 0.46, "optB88-vdW": 0.49, "spread": "0.03 eV (6%)"}, "vibrations": "calculated and estimated", "log10_rate_of_crossing_its_top_per_molecule_per_second": {"r²SCAN+rVV10": [5.9, 7.4, 8.4], "rev-vdW-DF2": [6.0, 7.5, 8.5], "optB88-vdW": [5.7, 7.3, 8.4], "spread": [0.3, 0.2, 0.1]}, "notes_on_the_results": {"doubts": ["By r²SCAN+rVV10 at 400 °C its product mostly falls back, so its rate of crossing is an upper limit on its decomposing by this path.", "In C₄H₁₂NSi* → CH₃* + C₃H₉NSi* nothing was followed to the gas. Its products lie where the path ended, which may be far above their lowest places. So the molecule may decompose nearly as fast as it crosses that top."]}}}, "Si₃N₄": {"no_layer": "No layer was built, since by r²SCAN+rVV10 the whole molecule leaves within a second even at 100 °C, and no reaction that was found would leave a lasting product within an hour at 1 kPa and up to 400 °C."}}, "precursor_on_a_full_layer": {"W(110)": {"note": "These take the layer as given, though r²SCAN+rVV10 doesn't show it to stay at 250 or 400 or 550 °C.", "cell": "1.48 nm², with 138 atoms in the slab and its layer, 2×2 k-points and a cutoff of 570 eV", "not_searched": ["No further reaction was searched, since in the learned potential the precursor reacts freely with the face itself."], "whole_molecule": {"held_by": "bonding of its F to the face's W", "shortest_distances_Å": {"its F to the face's W": 2.08}, "height_of_its_Mo_above_the_undisturbed_layer's_highest_heavy_atom_Å": -0.1, "bader_charge_of_the_bound_molecule_e": -1.81, "binding_energy_eV": {"r²SCAN+rVV10": -3.2, "rev-vdW-DF2": -2.18, "optB88-vdW": -2.54, "spread": "1.02 eV (32%)"}, "vibrations": "estimated", "desorption": {"log10_prefactor_per_second_at_400_C": 16.6, "log10_rate_constant_per_second": {"r²SCAN+rVV10": [-13.2, -6.6, -2.4], "rev-vdW-DF2": [-3.4, 1.1, 3.9], "optB88-vdW": [-6.9, -1.6, 1.7], "spread": [9.8, 7.7, 6.3]}}}, "fastest_reaction_by_r²SCAN+rVV10_at_400_C": {"equation": "MoF₆ → its products* (Mo–F parted)", "doubts": ["Some of these results are doubtful; see the notes after them."], "sort": "the reaction of a pose as DFT relaxed it", "reaction_energy_eV": {"r²SCAN+rVV10": -4.54, "rev-vdW-DF2": -3.55, "optB88-vdW": -3.84, "spread": "0.99 eV (22%)"}, "vibrations": "estimated", "notes_on_the_results": {"doubts": ["No barrier was found on the path to its product, so its rate is an upper limit.", "That nothing hinders its way from the gas is the learned potential's finding alone.", "The search moved inhibitors by up to 2.4 Å across the face, and the energies include that. No barrier to those moves was calculated, so the layer may block more than this shows."]}}, "log10_rate_of_the_fastest_reaction_per_site_per_second": {"r²SCAN+rVV10": [4.2, 4.1, 4.1], "rev-vdW-DF2": [4.2, 4.1, 4.1], "optB88-vdW": [4.2, 4.1, 4.1], "spread": [0.0, 0.0, 0.0]}, "other_reactions": [{"equation": "MoF₆ → MoF₅* + F*", "doubts": ["Some of these results are doubtful; see the notes after them."], "r²SCAN+rVV10": {"reaction_energy_eV": -4.5}, "notes_on_the_results": {"doubts": ["Its saddle wasn't followed down to the reactants and the products.", "The search moved inhibitors by up to 2.2 Å across the face, and the energies include that. No barrier to those moves was calculated, so the layer may block more than this shows.", "Other bonds changed too, or an inhibitor was pushed up, and the energies include that."]}}]}}, "precursor_on_a_layer_with_one_molecule_missing": {"W(110)": {"note": "These take the layer as given, though r²SCAN+rVV10 doesn't show it to stay at 250 or 400 or 550 °C.", "cell": "1.48 nm², with 111 atoms in the slab and its layer, 2×2 k-points and a cutoff of 570 eV", "not_searched": ["No further reaction was searched, since in the learned potential the precursor reacts freely with the face itself."], "whole_molecule": {"held_by": "bonding of its F to the face's W and bonding of its Mo to the face's W", "shortest_distances_Å": {"its F to the face's W": 2.02}, "height_of_its_Mo_above_the_undisturbed_layer's_highest_heavy_atom_Å": -0.9, "bader_charge_of_the_bound_molecule_e": -1.96, "binding_energy_eV": {"r²SCAN+rVV10": -3.95, "rev-vdW-DF2": -3.08, "optB88-vdW": -3.32, "spread": "0.87 eV (22%)"}, "vibrations": "estimated", "desorption": {"log10_prefactor_per_second_at_400_C": 16.6, "log10_rate_constant_per_second": {"r²SCAN+rVV10": [-20.4, -12.2, -7.0], "rev-vdW-DF2": [-12.1, -5.7, -1.6], "optB88-vdW": [-14.3, -7.4, -3.1], "spread": [8.3, 6.5, 5.4]}}}, "fastest_reaction_by_r²SCAN+rVV10_at_400_C": {"equation": "MoF₆ → its products* (Mo–F parted)", "doubts": ["Some of these results are doubtful; see the notes after them."], "sort": "the reaction of a pose as DFT relaxed it", "reaction_energy_eV": {"r²SCAN+rVV10": -5.99, "rev-vdW-DF2": -5.19, "optB88-vdW": -5.36, "spread": "0.80 eV (13%)"}, "vibrations": "estimated", "notes_on_the_results": {"doubts": ["No barrier was found on the path to its product, so its rate is an upper limit.", "That nothing hinders its way from the gas is the learned potential's finding alone."]}}, "log10_rate_of_the_fastest_reaction_per_site_per_second": {"r²SCAN+rVV10": [4.2, 4.1, 4.1], "rev-vdW-DF2": [4.2, 4.1, 4.1], "optB88-vdW": [4.2, 4.1, 4.1], "spread": [0.0, 0.0, 0.0]}}}, "comparison": {"about": "These are calculated steps on ideal slabs, and no forecast of whether or where a film grows, even where the methods agree. A rule that we built on such steps called 22 of 50 published cases of selective deposition rightly (44%), where always saying “no selectivity” gets 25. What follows comes from the same states as the rates above. The precursor's uptake is how often an empty site gains it for at least a second. Where the bound molecule stays that long, every collision is assumed to count, less any that a calculated saddle before that state turns back. Otherwise it's the collisions times the chance of its likeliest reaction that leaves its central atom there. It has a range where a product can fall back or carry that atom off, or where the whole molecule, if it ignored its neighbours, would fill most sites but leaves within a second, as the further step that uses that state up takes a second or no time. Where r²SCAN+rVV10 has a by-product leave within that second, its calculated exit is the further step, and gives no range. By our own criterion the inhibitor stays where a lone molecule takes the layer's form within 100 s at 100 Pa, and then can't return to the gas within a second. A form that loses an H to a metal, or an acidic one to a bare metallic nitride's N or a metal's adsorbed O (whose hop to the metal is assumed), stays instead unless it's over 0.2 eV uphill in free energy, with that H adsorbed or gone as H₂ at 0.1 Pa, and always where we lack the H's energy. The layer is then taken to be complete, unless heat removes one of its molecules, or takes one over the top of a scission on a metal (other than a β hydrogen's), within a second, which may only thin it, and the precursor then has no rate. Nor has it where a form that wouldn't last crosses such a top, or loses one of two fragments other than H, sooner than it returns to the gas. Otherwise, where no form stays the surface is taken to be clean, though a few molecules may still break there, and where only another form does, whose layer wasn't calculated, the precursor has no rate. A layer is full by our own cut-off on what a further molecule gains, and a missing molecule's site is as it was before the inhibitor came. Further bonds, cross-links and reactions of a molecule's leftover ligands are left out, and only a few sorts of loss were searched. A form that has given off a by-product is assumed not to return, though on a hydroxylated oxide it might, by taking a neighbouring OH's proton.", "the_inhibitor's_fate": {"W(110)": {"note": "These leave out a possible way of decomposing, which wasn't searched.", "r²SCAN+rVV10": ["thins or decomposes", "thins or decomposes", "stays in another form"], "rev-vdW-DF2": ["thins or decomposes", "thins or decomposes", "stays in another form"], "optB88-vdW": ["thins or decomposes", "thins or decomposes", "stays in another form"]}, "Si₃N₄": {"r²SCAN+rVV10": ["reacts too slowly to stay", "reacts too slowly to stay", "reacts too slowly to stay"], "rev-vdW-DF2": ["reacts too slowly to stay", "reacts too slowly to stay", "reacts too slowly to stay"], "optB88-vdW": ["reacts too slowly to stay", "reacts too slowly to stay", "reacts too slowly to stay"], "HSE06-D3(BJ)": ["reacts too slowly to stay", "reacts too slowly to stay", "reacts too slowly to stay"], "ωB97M-V": ["reacts too slowly to stay", "reacts too slowly to stay", "reacts too slowly to stay"]}}, "log10_of_the_precursor's_uptake_on_W(110)_over_that_on_Si₃N₄": {"without the inhibitor": {"r²SCAN+rVV10": [0.2, 1.0, 1.7], "rev-vdW-DF2": [2.2, 2.9, 3.3], "optB88-vdW": [0.5, 1.8, "1.4 to 2.4"], "spread": [2.0, 1.9, 1.9]}}, "at_400_C": {"the inhibitor": "By r²SCAN+rVV10, on W(110) the inhibitor thins or decomposes, and on Si₃N₄ it reacts too slowly to stay. On W(110) heat breaks up a better-held molecule of the layer in very roughly 10^-7 s (C₄H₁₂NSi* → CH₃* + C₃H₉NSi*, +0.5 eV), though its fragments may rejoin. What that leaves can differ from the calculated gap.", "without the inhibitor": "By r²SCAN+rVV10, on W(110) the precursor binds by 3.5 eV and stays, and is assumed to be taken up at every collision, which is an upper limit, as any barrier on its way in is left out. On Si₃N₄ the precursor is taken up by reacting (N–H* + MoF₆ → N–MoF₅* + HF), at about 10^3 s⁻¹. Its calculated uptake is at least tenfold faster on W(110) by all 3 methods. It's over 1 s⁻¹ on both by all 3 methods."}}, "run_times": {"about": "Measured hours of all the calculations that this pair draws on, most of which other records share. A card is a GPU.", "programs": ["dft", "dft", "PET-MAD-S 1.6.0", "simple-dftd3 1.7"], "r²SCAN+rVV10": {"core_hours": 1622.61}, "rev-vdW-DF2": {"core_hours": 118.07}, "optB88-vdW": {"core_hours": 114.13}, "HSE06-D3(BJ)": {"core_hours": 0.92, "card_hours": 0.08}, "ωB97M-V": {"core_hours": 0.09, "card_hours": 0.05}, "searches, and other runs": {"core_hours": 334.8, "card_hours": 0.15}}}